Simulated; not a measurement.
{"formula": "La3PtAg", "space_group": "P-1", "property": "electric field gradients and quadrupole couplings", "method": {"name": "r²SCAN", "program": "dft", "known_error": "These runs use's own PAW data, which differ from the ground state's."}, "notes": ["The gradients are for atoms at rest. Vzz is the tensor's principal value of largest size. A coupling is the size of eQVzz/h, for the isotope's tabulated quadrupole moment Q (Stone, IAEA, INDC(NDS)-0833, 2021). A site's number counts its element's sites in the structure's order.", "Spin–orbit coupling is left out, which can move the gradients at and beside Pt. In our tests it moved some heavy elements' by next to nothing, and Bi's in Bi₂Se₃ by over half.", "At La1, La2, La3 and Ag, a coarser mesh of k-points may change the gradient by up to a quarter, or by 0.04 × 10²¹ V/m² where it is small.", "We haven't compared a gradient at Pt with measurement, so the known error doesn't cover it."], "caution": "Some of these results are doubtful; see the notes after them.", "values": {"sites": {"La1": {"Vzz_1e21_V_per_m2": 5.47, "asymmetry": 0.97, "isotope": "139La", "quadrupole_coupling_size_MHz": 27.3, "highest_NQR_line_MHz": 5.25}, "La2": {"Vzz_1e21_V_per_m2": -7.89, "asymmetry": 0.92, "isotope": "139La", "quadrupole_coupling_size_MHz": 39.3, "highest_NQR_line_MHz": 7.65}, "La3": {"Vzz_1e21_V_per_m2": -9.11, "asymmetry": 0.97, "isotope": "139La", "quadrupole_coupling_size_MHz": 45.4, "highest_NQR_line_MHz": 8.74}, "Pt": {"Vzz_1e21_V_per_m2": 16.0, "asymmetry": 0.15, "Vzz_axis": "at 33° to its shortest bond (to La)"}, "Ag": {"Vzz_1e21_V_per_m2": 7.41, "asymmetry": 0.59}}}, "structure": {"cell": {"a": 5.892, "b": 6.832, "c": 8.385, "alpha": 99.37, "beta": 102.25, "gamma": 112.6}, "sites": [["La", "2i", 0.0648, 0.2, 0.3226], ["La", "2i", 0.2951, 0.8182, 0.1209], ["La", "2i", 0.3215, 0.4509, 0.7457], ["Pt", "2i", 0.2365, 0.1868, 0.9883], ["Ag", "2i", 0.3565, 0.7697, 0.4902]], "relaxed_in": "r²SCAN", "starting_structure": "a calculated one from the Alexandria database"}, "ground_state": {"method": "r²SCAN", "program": "dft", "energy_above_hull_meV_per_atom": 65, "magnetic_order": "none", "kind_of_order_is_decided_in_this_method": false}, "notes_on_the_results": {"notes": ["By Löwdin's projections in the DFT code, Pt's d orbitals hold 8.90 electrons, and dxy + dx²−y² − (dxz + dyz)/2 − dz² is +0.01, with z along the axis of Vzz. These counts move charge from anions to cations, so they compare only between sites with like neighbours, and to about 0.03 electron. A positive imbalance makes Vzz more positive, but uneven p orbitals, which aren't counted, often outweigh it.", "The gradient at Pt is what is left of large parts that cancel.", "Where the asymmetry is near 1, Vzz's sign and axis say little."]}, "run_times": {"this_property": ["r²SCAN single point with electric field gradients (10 atoms, 1,512 k-points): 3.2 min on 16 vCPUs (Intel Xeon).", "r²SCAN single point with electric field gradients on a coarser k-mesh as a check (10 atoms, 693 k-points): 2.1 min on 16 vCPUs (Intel Xeon).", "r²SCAN single point (10 atoms, 336 k-points): 36 s on 16 vCPUs (Intel Xeon).", "Together these used 94 vCPU-minutes."]}}